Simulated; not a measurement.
{"material": "amorphous Si₆₃Ba₂₀B₁₇ oxide", "nominal_atomic_percent": {"B": 6.26, "Ba": 7.37, "O": 63.17, "Si": 23.2}, "how_its_cells_were_made": "The learned potential PET-MAD-S 1.6 cooled 6 melts of about 99 atoms (starting temperature 4100 to 4400 K) at 110 to 120 K/ps, with its pressure corrected to DFT's, to 45% of their starting temperature, and then to 300 K in a few ps. VASP, in r²SCAN+rVV10 without spin, then relaxed each glass's atoms and volume at 0 K. Springs kept the hot anions from pairing. So fast a quench leaves more disorder than a real glass has, and the composition may really crystallise or unmix.", "cell": "Number 6 of 6. One cell's values scatter about the glass's.", "atoms_in_the_cell": {"B": 6, "Ba": 7, "O": 62, "Si": 23}, "structure": {"method": "A learned potential's quench, last relaxed in r²SCAN+rVV10 by our DFT code.", "cubic_cell_side_angstrom": 11.228, "positions_angstrom": {"B": [[7.78, 9.06, 3.38], [3.79, 2.39, 6.71], [5.87, 4.83, 8.96], [10.44, 10.48, 11.04], [2.5, 6.8, 1.69], [4.34, 0.38, 10.04]], "Ba": [[10.46, 2.75, 10.92], [9.56, 4.39, 4.08], [5.99, 4.65, 5.41], [3.98, 8.39, 4.7], [0.32, 8.68, 2.87], [7.2, 6.19, 1.11], [5.84, 9.69, 0.94]], "O": [[6.34, 10.62, 7.02], [6.68, 8.39, 3.12], [9.91, 9.79, 10.02], [1.31, 4.51, 4.48], [9.28, 7.3, 9.45], [1.28, 8.78, 5.12], [0.13, 0.23, 10.85], [10.69, 10.14, 6.56], [4.92, 1.62, 6.56], [9.65, 1.23, 7.23], [10.48, 0.16, 3.34], [1.57, 9.68, 9.9], [8.84, 8.65, 4.2], [3.61, 10.73, 10.8], [1.1, 8.37, 7.65], [8.12, 3.02, 5.81], [8.85, 1.27, 1.52], [4.98, 1.42, 10.66], [3.63, 1.34, 1.78], [10.5, 3.63, 6.65], [3.42, 3.29, 5.74], [10.25, 7.64, 6.1], [10.46, 5.53, 11.1], [3.01, 3.79, 2.75], [10.03, 10.21, 1.12], [1.97, 0.18, 3.64], [5.43, 7.67, 10.63], [6.26, 1.8, 1.65], [3.19, 7.69, 9.1], [2.79, 7.65, 2.64], [2.12, 1.3, 10.12], [6.05, 3.81, 8.05], [6.79, 1.52, 8.56], [8.02, 10.35, 2.8], [0.96, 0.64, 7.86], [0.71, 7.26, 9.9], [5.38, 5.11, 2.81], [0.77, 3.11, 8.78], [3.06, 2.3, 7.85], [3.31, 5.82, 1.15], [4.57, 3.62, 0.75], [0.34, 1.19, 5.45], [8.07, 8.48, 0.27], [8.18, 6.19, 5.17], [8.67, 3.29, 8.52], [1.84, 10.72, 1.24], [1.17, 6.83, 1.18], [7.6, 9.35, 9.0], [0.67, 2.35, 3.12], [8.25, 3.75, 1.74], [7.66, 8.4, 6.53], [3.55, 5.86, 5.38], [5.43, 8.31, 7.95], [1.63, 4.86, 6.99], [0.51, 4.4, 1.85], [7.76, 2.38, 10.72], [4.1, 10.17, 2.79], [10.74, 5.36, 8.53], [6.69, 4.52, 10.03], [4.56, 0.12, 8.73], [5.05, 5.87, 8.71], [10.07, 6.4, 2.37]], "Si": [[7.69, 2.4, 1.13], [0.32, 4.28, 7.69], [1.88, 10.98, 10.82], [8.71, 7.65, 5.52], [9.1, 2.77, 7.01], [7.18, 3.02, 9.21], [4.8, 2.04, 0.93], [1.46, 3.77, 3.04], [10.99, 0.46, 6.79], [5.7, 0.71, 7.71], [1.76, 1.8, 8.63], [0.26, 8.71, 6.33], [11.13, 5.85, 1.34], [4.79, 7.42, 9.21], [9.3, 11.13, 2.23], [10.6, 6.43, 9.71], [6.78, 9.16, 7.63], [0.58, 0.93, 3.89], [2.98, 11.17, 2.35], [4.14, 4.67, 1.93], [8.66, 8.71, 10.06], [2.52, 4.71, 5.64], [1.7, 8.28, 9.13]]}}, "density": {"method": "The volume that VASP's r²SCAN+rVV10 gave after the learned potential's quench.", "known_error": "It was 4% from the measured density (root mean square) in 45 oxide glasses and dense films.", "g_per_cm3": 3.13}, "thermal_conductivity": {"method": "Calculated by the harmonic theory of Allen and Feldman, in r²SCAN+rVV10 without spin, by our plane-wave PAW DFT code. That relaxed the cell's atoms again at its volume, to 0.003 eV/Å, and found its force constants by perturbation theory, at 500 eV and Γ. They were interpolated to 4×4×4 wavevectors, with the long-ranged forces of the Born charges. A mode's diffusivity sums its couplings to the others by the heat flux, and we gave that sum's delta function a Gaussian's standard deviation of 1.5 meV, which is four spacings of the lower half of the modes. The modes have Bose–Einstein statistics, and the structure is frozen at every temperature. Anharmonicity, the long free paths of sound waves, any electrons' heat and a film's interfaces are left out.", "known_error": "It usually reads low, and it failed its check on films. For about 55 bulk oxide glasses at room temperature, it gave a median 0.8 of the measured value, and 0.65 to 1.1 for eight in ten. About a quarter of those were measured as diffusivities, which we multiplied by our own heat capacities. For 19 oxide and nitride films the median was 0.8 too, but that range was 0.5 to 1.6, and it predicted the changes between one laboratory's films no better than assuming none. In–Zn and In–Ga–Zn oxides read 0.45 to 0.75, and no oxide of Hf or Zr could be checked. Other temperatures are nearly unchecked, and the cold values can be much lower still, as Si₃N₄'s was at 100 K.", "at_300_k_w_per_m_k": 0.7, "along_x_y_and_z_at_300_k_w_per_m_k": [0.769, 0.698, 0.634], "by_temperature_w_per_m_k": {"100 K": 0.376, "150 K": 0.498, "200 K": 0.586, "250 K": 0.651, "300 K": 0.7, "400 K": 0.768, "500 K": 0.81, "600 K": 0.838}}, "dielectric_response": {"method": "Perturbation theory in r²SCAN+rVV10 by our DFT code, on a shifted 2×2×2 mesh, with the ions' part from the harmonic modes at Γ. One soft mode can dominate that part in a cell.", "known_error": "These weren't themselves checked against measurements. In 356 oxide cells both constants were a median 2% above those of a method in VASP, whose static constant erred by about 25% against measured oxides. That one was 1.6 to 1.8 times too high for five of nine films with much La or Zr, and only 0.4 to 0.6 of the four highest measured constants, those of Nb₂O₅, SrTa₂O₆, LaLuO₃ and a bismuth borate.", "electronic_dielectric_constant": 2.47, "static_dielectric_constant": 6.9, "mean_born_charges_e": {"B": 2.12, "Ba": 2.59, "O": -1.71, "Si": 3.28}}, "run_times": ["r²SCAN+rVV10 relaxation, perturbation theory with a field and Allen–Feldman sums in our DFT code (98 atoms): 410 s on 16 vCPUs (AMD EPYC)."]}